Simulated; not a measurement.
{"formula": "Sc5Te6", "space_group": "P-3m1", "property": "relaxed structure and formation energy", "method": {"name": "r²SCAN+rVV10", "program": "dft"}, "notes": ["A learned potential took the relaxation's first steps, and DFT finished it. No distortion of lower symmetry was looked for, except any that an order of spins or orbitals brings, so the crystal may be unstable against one.", "The values with spin–orbit coupling rest on a further run, with no atom moved. All the others leave it out.", "The hull is built from a list of measured and predicted phases of these elements, in the same method. Most of those were relaxed by a learned potential and then loosely by DFT, which in a few left the potential's cell as it was.", "In our tests the cohesive energies of 22 transition metals missed by 0.4 eV per atom on average, and a compound carries its elements' errors in proportion.", "The states at the Fermi level are averaged over about 0.1 eV.", "A label such as Sc1 counts that element's sites, in the structure's order.", "The formation energy is relative to hcp Sc (ferromagnetic in r²SCAN+rVV10, unlike the real metal; the moments lower that metal by about 40 meV per Sc atom) and trigonal Te."], "values": {"formation_energy_eV_per_atom": -1.444, "energy_above_hull_meV_per_atom": 0, "cohesive_energy_eV_per_atom": 4.72, "band_gap_eV": 0.0, "states_at_fermi_level_per_eV_per_atom": 0.51, "unenhanced_sommerfeld_coefficient_mJ_per_K2_per_mol_of_atoms": 1.21, "density_g_per_cm3": 5.49, "volume_Å3_per_atom": 27.22, "magnetic_order": "none", "formation_energy_with_spin_orbit_eV_per_atom": -1.434, "band_gap_with_spin_orbit_eV": 0.0, "states_at_fermi_level_with_spin_orbit_per_eV_per_atom": 0.51, "dimensions_of_bonding": 3, "is_polar": false, "nearest_neighbours_Å": {"Sc–Te": 2.91}, "neighbours": {"Sc1 and Sc2": "6 Te at 2.91 Å [ScTe₆ octahedron]", "Sc3 and Sc4": "6 Te at 2.93 to 2.95 Å and 2 Sc at 3.37 Å [ScTe₆ octahedron, angles 86 to 93°]", "Te1, Te2 and Te3": "5 Sc at 2.91 to 2.95 Å"}, "lowest_mixture_of_other_formulas": [{"formula": "Sc7Te8", "space_group": "P-1", "share_of_atoms": 0.682, "formation_energy_eV_per_atom": -1.423, "structure_is_from": "our own calculations"}, {"formula": "Sc3Te4", "space_group": "Pbam", "share_of_atoms": 0.318, "formation_energy_eV_per_atom": -1.455, "structure_is_by_analogy": true}], "energy_above_that_mixture_meV_per_atom": -10}, "structure": {"cell": {"a": 12.401, "c": 6.744}, "sites": [["Sc", "1a", 0, 0, 0], ["Sc", "2d", "1/3", "2/3", 0.4975], ["Sc", "6g", 0.329, 0, 0], ["Sc", "6h", 0.3372, 0, 0.5], ["Te", "6i", 0.1089, 0.8911, 0.2562], ["Te", "6i", 0.2242, 0.7758, 0.7521], ["Te", "6i", 0.4425, 0.5575, 0.2425]], "relaxed_in": "r²SCAN+rVV10", "before_relaxation": {"source": "a guess, made by putting other elements into another crystal's structure, and relaxing or resizing it with learned potentials", "space_group": "P-3m1", "cell": {"a": 12.532, "c": 6.768}, "sites": [["Sc", "1a", 0, 0, 0], ["Sc", "2d", "1/3", "2/3", 0.4971], ["Sc", "6g", 0.3306, 0, 0], ["Sc", "6h", 0.3356, 0, 0.5], ["Te", "6i", 0.1096, 0.8904, 0.2511], ["Te", "6i", 0.2235, 0.7765, 0.7487], ["Te", "6i", 0.4432, 0.5568, 0.2462]]}}, "notes_on_the_results": {"notes": ["Through their 6 Te, Sc1 and Sc2 each share edges with 6 Sc, and corners with 12 Sc (Sc–Te–Sc 132 to 134°). Through its 6 Te, Sc3 shares faces with 2 Sc, edges with 4 Sc, and corners with 10 Sc (Sc–Te–Sc 130 to 134°). Through its 6 Te, Sc4 shares faces with 2 Sc, edges with 5 Sc, and corners with 8 Sc (Sc–Te–Sc 130 to 133°).", "Another structure of this formula, one from Alexandria in space group C2/m, lies 30 meV per atom above the crystal.", "The relaxed crystal is itself among the listed phases, one built by analogy with a form of Zr₅Te₆.", "No lower state came from starting with parallel or opposed spins. The first, coarse run had moments, which died in the relaxation."], "on_the_method": {"known_error": "On compounds with a large volume per atom in our tests, it missed measured formation enthalpies by 0.06 eV per atom and volumes by 1.7% on average. Its competing phases and elements may have used any of our builds. Put on one zero, their energies agreed within 0.13 meV per atom in nine of ten, but about one magnetic run in fifty ended in another state."}}, "run_times": {"relaxation_and_ground_state": ["The learned potential PET-MAD, first guess at the structure, which DFT may not use (33 atoms): 9 s on 4 vCPUs (Intel Xeon).", "r²SCAN+rVV10 single point, 15 runs: from 10 s (33 atoms, 36 k-points, light settings) to 38 s (66 atoms, 18 k-points, spin-polarised, light settings) on 16 vCPUs (AMD EPYC), summing to 5.9 min.", "r²SCAN+rVV10 relaxation, 3 runs (33 atoms): from 33 s to 48 s (both of those: 45 k-points, spin-polarised, 5 steps) on 16 vCPUs (AMD EPYC), summing to 2.1 min.", "r²SCAN+rVV10 single point with band energies (33 atoms, 72 k-points, bands at 54 k-points): 45 s on 16 vCPUs (AMD EPYC).", "r²SCAN+rVV10 single point with density of states (33 atoms, 36 k-points, 288-point k-mesh for the density of states): 30 s on 16 vCPUs (AMD EPYC).", "r²SCAN+rVV10+SOC single point with density of states (33 atoms, 36 k-points, 288-point k-mesh for the density of states): 2.2 min on 16 vCPUs (AMD EPYC).", "Together these used 3.1 vCPU-hours."]}}